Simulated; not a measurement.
{"formula": "EuMnRhGe2", "space_group": "I-4m2", "property": "orbital make-up of the electronic states", "method": {"name": "r²SCAN, with Löwdin's projections of the states", "program": "our DFT code", "known_error": "In our tests on 61 crystals, our DFT code and VASP agreed within 0.05 eV on a centre and 1 point on a share nine times in ten, but another choice of orbitals often changes a share by 10 to 60% of itself, and typically moves a centre by 0.1 eV, or by 0.3 for an early metal's d and 0.7 for a metal's p."}, "notes": ["Our DFT code projects the states on free atoms' orbitals, made orthogonal by Löwdin's method, and our own script averages over energy, so counts and shares are approximate.", "A shell's centre is the mean energy of the middle 80% of its filled states, over all its element's atoms, and its marks are the means around their 10% and 90% points. Its count includes its share of the bonds, so a formally empty shell has one too.", "Energies are from the Fermi level, and states are counted down to −12 eV, or −17 for Eu 5d, Ge 4s and Ge 4p. A shell may have gaps between its marks, so its centre is a mean and needn't be a level. Weight in a distant band can pull a mark far out, and the centre too.", "Densities of states are of both spins, and are converged to about 5%, except beside narrow peaks and in dips. Those at the Fermi level are averaged over about 0.1 eV, so beside a steep edge they take in its tail.", "The rest of the states lies in shells that aren't named, such as most elements' outer s, or in no orbital, as between the atoms. Most metals' empty p shells aren't projected on, so their neighbours' counts and shares take in part of that weight.", "The d shell of Eu is wide enough to take in part of the neighbours' states, so its weight in the filled states and at the Fermi level can be too high.", "These states are calculated without spin–orbit coupling, which would split Eu 4f.", "The remaining notes are on the crystal's structure and ground state.", "r²SCAN puts Eu's filled 4f levels too high, which narrows the gap of a compound of divalent Eu or closes it, and its volume can be 5% too small. It also binds trivalent Eu too weakly, by about 0.6 eV for each Eu atom beyond its usual error, in our test against measurement.", "r²SCAN can give a metal moments that are too large, or that the real one lacks, and can choose the wrong order."], "caution": "The crystal's structure or ground state is in some doubt; see the notes after the results.", "values": {"filled_shells": {"Eu 5d": {"electrons_per_atom": 1.8, "centre_eV": -3.28, "lower_mark_eV": -9.3, "upper_mark_eV": -0.4}, "Eu 4f": {"electrons_per_atom": 6.8, "centre_eV": -0.28, "lower_mark_eV": -0.5, "upper_mark_eV": -0.2}, "Mn 3d": {"electrons_per_atom": 5.6, "centre_eV": -2.91, "lower_mark_eV": -4.3, "upper_mark_eV": -1.0}, "Rh 4d": {"electrons_per_atom": 8.4, "centre_eV": -2.63, "lower_mark_eV": -4.4, "upper_mark_eV": -1.0}, "Ge 4s": {"electrons_per_atom": 1.3, "centre_eV": -9.06, "lower_mark_eV": -10.3, "upper_mark_eV": -4.8}, "Ge 4p": {"electrons_per_atom": 2.9, "centre_eV": -3.07, "lower_mark_eV": -5.5, "upper_mark_eV": -0.8}}, "states_at_the_fermi_level_per_eV_per_atom": 0.74, "mean_states_per_eV_per_atom_in_ranges_from_the_fermi_level": {"−1.5 to 0 eV": 1.52, "−0.3 to 0 eV": 3.36, "0 to 0.3 eV": 0.46, "0 to 1.5 eV": 0.49}, "shares_at_the_fermi_level_percent": {"Eu 4f": 42, "Ge 4p": 16, "Rh 4d": 14, "Mn 3d": 13, "Eu 5d": 11, "Ge 4s": 1, "the rest": 3}, "states_at_the_fermi_level_per_eV_per_atom_of_its_element": {"Eu 5d": 0.41, "Eu 4f": 1.55, "Mn 3d": 0.48, "Rh 4d": 0.51, "Ge 4s": 0.024, "Ge 4p": 0.29}}, "structure": {"cell": {"a": 4.11, "c": 10.921}, "sites": [["Eu", "2a", 0, 0, 0], ["Mn", "2c", 0, 0.5, 0.25], ["Rh", "2d", 0, 0.5, 0.75], ["Ge", "4e", 0, 0, 0.3802]], "relaxed_in": "r²SCAN", "starting_structure": "a calculated one, made by putting other elements into a structure from the Materials Project or the Crystallography Open Database and relaxing it with the learned potential PET-OMat"}, "ground_state": {"method": "r²SCAN", "program": "our DFT code", "energy_above_hull_meV_per_atom": 27, "magnetic_order": "antiferromagnetic"}, "notes_on_the_results": {"notes": ["Within 1.5 eV of the Fermi level the density of states, per eV and atom and averaged over about 0.1 eV, is highest (5.35) at −0.25 eV. It stays above half of that from −0.38 to −0.12 eV. Within 1.5 eV of the Fermi level it is lowest (0.36) at +0.55 eV.", "The remaining notes are on the crystal's structure and ground state.", "In its magnetic order, a distortion strains the crystal by up to 0.4%, which is averaged out in the structure that is given."]}, "run_times": {"this_property": ["Our DFT code, r²SCAN single point with density of states (10 atoms, 405 k-points, 2,601-point k-mesh for the density of states, spin-polarised): 1.9 min on 16 vCPUs (AMD EPYC)."]}}